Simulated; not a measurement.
{"formula": "VAs", "space_group": "I4_1md", "property": "plasma frequency and Fermi velocity", "method": {"name": "r²SCAN", "program": "The DFT code and BoltzTraP2 26.3.1", "known_error": "In our tests on 28 metals, its plasma frequencies missed the measured ones by 13% in the median and were mostly too high, most of all in the magnets Fe and FeSn, at 1.7 and 2.6 times the measured."}, "notes": ["BoltzTraP2 interpolated the bands from 11647 irreducible k-points. The sums over the Fermi surface are at 300 K, without spin–orbit coupling. The plasma frequency is Drude's, unscreened. All electrons are taken to have one mean free path λ, which isn't calculated. Correlations that make electrons heavier are left out.", "These are the figures of the magnetic order that is given, and can change much with that order."], "caution": "Some of these results are doubtful; see the notes after them.", "values": {"plasma_frequency_eV": 1.34, "rms_fermi_velocity_1e5_m_per_s": 2.67, "resistivity_times_mean_free_path_1e-16_ohm_m2": 84.7, "lowest_plasma_frequency_eV": 0.78, "highest_plasma_frequency_eV": 1.55, "resistivity_times_mean_free_path_along_best_axis_1e-16_ohm_m2": 66.2, "resistivity_times_mean_free_path_along_worst_axis_1e-16_ohm_m2": 192}, "structure": {"cell": {"a": 3.294, "c": 11.213}, "sites": [["V", "4a", 0, 0, 0], ["As", "4a", 0, 0, 0.4174]], "relaxed_in": "r²SCAN", "starting_structure": "a calculated one from the Alexandria database"}, "ground_state": {"method": "r²SCAN", "program": "dft", "energy_above_hull_meV_per_atom": 121, "magnetic_order": "antiferromagnetic"}, "notes_on_the_results": {"notes": ["The plasma frequency is 1.55 eV in the ab plane and 0.78 along c, with a root mean square of 1.34. On their own k-mesh, these sums have 0.15 states per eV and atom at the Fermi level.", "The resistivity times λ is 66.2 × 10⁻¹⁶ Ω m² in the ab plane and 192 along c, with a harmonic mean of 84.7.", "In this method it has few carriers, whose number rests on a slight overlap of the bands, so these figures are only rough.", "The remaining notes are on the crystal's structure and ground state.", "The crystal lies 121 meV per atom above another structure of this formula, one from the Materials Project in space group Cmcm.", "DFT often gives a metal weak moments that the real one lacks, so this one's may not be real.", "The ground state's bands, in r²SCAN, touch or overlap only slightly, and that functional can close a real gap."]}, "run_times": {"this_property": ["r²SCAN single point with band energies, 17 runs (4 atoms, 3,456 k-points, spin-polarised): from 23 s (bands at 320 k-points) to 86 s (bands at 1,664 k-points) on 16 vCPUs, summing to 13 min.", "BoltzTraP2, band interpolation and Boltzmann transport, 3 runs (4 atoms, 8 bands): from 4 s (197 irreducible k-points) to 12 s (1,384 irreducible k-points) on 4 vCPUs (AMD EPYC), summing to 21 s.", "BoltzTraP2, band interpolation and Boltzmann transport, 2 runs (4 atoms, 8 bands): 73 s (4,232 irreducible k-points) and 7.0 min (11,647 irreducible k-points) on 32 vCPUs.", "Together these used 7.8 vCPU-hours."]}}